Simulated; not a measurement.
{"material": "amorphous Zr₀.₆Y₀.₄O₁.₈ on monolayer MoS₂", "family": "amorphous insulators on monolayer channels", "design": {"channel": "MoS2", "host": "Zr", "guest": "Y", "share": 0.4, "nitrogen": 0}, "what": "one periodic stack of partly crystallised Zr₀.₆Y₀.₄O₁.₈ and monolayer MoS₂, with two interfaces", "formula": "Mo12Y16Zr24H8O76S24", "method": "A stack is periodic, with one perfect trigonal prismatic sheet of 12 formula units between the two faces of a film of the insulator. The film was melted and quenched alone by the learned potential PET-MAD, with every mass set to 25 u, and four hydrogens on each face, which extra anions balance (two H₂O in an oxide). Restraints kept it within 21 Å, the anions apart, and each hydrogen on an anion near its face. That potential, with D3's dispersion, laid the sheet on the film and set the stack's height. Then r²SCAN+rVV10 relaxed its atoms for up to about eight steps at Γ, and r²SCAN at one other k-point lined up the sheet and the film's middle by the potentials at their atoms. The insulator's edges are medians over 6 cells of the glass alone, which PET-MAD quenched and r²SCAN relaxed. They are from PBE0 with 1/ε∞ of exact exchange, in one snapshot of PET-MAD's zero-point and 300 K vibrations. The sheet is cut from the 2H crystal, as r²SCAN+rVV10 relaxes that. Its edges are the free sheet's in HSE06, each moved as spin–orbit coupling moves r²SCAN's. The code is our DFT code, but for the crystal, the spin–orbit shifts and the glass's ε∞, which are VASP's.", "check_against_measurements": {"summary": "This method failed its check, against 20 barriers for holes by photoemission on MoS₂ and WS₂ of one or more layers. A change of insulator was 1.31 eV off (root mean square), where 0.5 was allowed and predicting no change gives 1.28. The values were 1.0 eV off, and the worst, one each of TiO₂ and ZnO, 2.5 eV. Three changes of channel on silica were 0.95 eV off, against 0.57. Six conduction edges by internal photoemission were from 0.4 eV too low to 1.4 eV too high. These figures are from before hydrogen was tethered to the anions in the melt. The channel's gap, which the barrier for electrons subtracts, is unchecked, as are the density, the permittivity and the bonds.", "properties": {}}, "caveats": ["The barriers rest on the dipoles of the film's faces, which the potential and the assumed amount of hydrogen set, and the standard errors leave that out. The potential feels no long-range field, and nothing keeps a film unpolarised. So a stack's barriers are for the film's middle, between faces whose own can differ by 2 eV. An insulator that is grown on a sheet may meet it quite differently, and its screening of the sheet's gap isn't included.", "A stack has a gap if r²SCAN gives it over 0.3 eV at its one k-point. The others are averaged in, and the mean is unsound if they are the majority.", "By our own rule, a cell is partly crystallised if its cations' strongest Bragg peak is over half a perfect crystal's. Glassy ones have 0.15 to 0.4 of it, and some lie between.", "The hybrid's gaps of these glasses can miss those of real films by about 2 eV either way. Silica's is 9.9 eV against a measured 8.9 (Afanas'ev and Stesmans, 2000).", "The quick quench leaves defects in some films, such as molecules of water, or silicon with under four anions."], "against_photoemission": "This very pair wasn't compared. In the check's ZrO₂ on monolayer MoS₂, the barrier for holes is 1.51 eV below one group's measured value. In the check's ZrO₂ on multilayer MoS₂, the barrier for holes is 0.23 eV above one group's measured value. Those two groups' measurements conflict by about 1.7 eV, once the calculated change with thickness is allowed for. This design may miss by another amount.", "this_stack": {"electron_barrier_ev": 2.93, "hole_barrier_ev": 0.671, "r2scan_gap_at_one_k_point_ev": 1.956}, "mean_of_all_stacks": {"electron_barrier_ev": 2.706, "hole_barrier_ev": 0.896, "percent_with_a_gap": 100.0}, "partly_crystallised": true, "strongest_bragg_peak_of_the_cations": 0.601, "closest_pair_across_without_hydrogen": {"atoms": "S–O", "angstrom": 2.91}, "hydrogens_on_no_anion": 0, "oxygens_with_two_or_more_hydrogens": 1, "quench_ps": 14.7, "structure_from_learned_potential": {"lattice_angstrom": [[11.0, 0.0, 0.0], [-5.5, 9.526, 0.0], [0.0, 0.0, 22.965]], "sites_fractional": [["Mo", 0.1874, 0.6739, 0.063], ["S", 0.8533, 0.339, 0.9945], ["S", 0.8533, 0.3376, 0.13], ["Mo", 0.3549, 0.005, 0.0644], ["S", 0.02, 0.6725, 0.9955], ["S", 0.0203, 0.6708, 0.1313], ["Mo", 0.1889, 0.1711, 0.0634], ["S", 0.8545, 0.8364, 0.9959], ["S", 0.8519, 0.8378, 0.1317], ["Mo", 0.3552, 0.5056, 0.0622], ["S", 0.0198, 0.169, 0.996], ["S", 0.0208, 0.1719, 0.1289], ["Mo", 0.5187, 0.8372, 0.0622], ["S", 0.1877, 0.5079, 0.9953], ["S", 0.1888, 0.5069, 0.1287], ["Mo", 0.5212, 0.3379, 0.0639], ["S", 0.1882, 0.0035, 0.9974], ["S", 0.1878, 0.0056, 0.1323], ["Mo", 0.6868, 0.6711, 0.0633], ["S", 0.3556, 0.337, 0.9957], ["S", 0.3545, 0.3398, 0.1312], ["Mo", 0.8517, 0.0023, 0.0625], ["S", 0.5215, 0.672, 0.9946], ["S", 0.5196, 0.6721, 0.1304], ["Mo", 0.6862, 0.1719, 0.0621], ["S", 0.353, 0.8398, 0.9952], ["S", 0.3545, 0.8379, 0.1312], ["Mo", 0.8537, 0.5047, 0.063], ["S", 0.5188, 0.1717, 0.9958], ["S", 0.522, 0.1721, 0.1316], ["Mo", 0.0202, 0.8375, 0.0645], ["S", 0.6867, 0.5043, 0.9957], ["S", 0.6878, 0.5054, 0.1311], ["Mo", 0.0198, 0.339, 0.0619], ["S", 0.6859, 0.0037, 0.994], ["S", 0.6843, 0.0041, 0.129], ["O", 0.6313, 0.3193, 0.5783], ["Zr", 0.7352, 0.5367, 0.5801], ["O", 0.2667, 0.6524, 0.8438], ["O", 0.9498, 0.6515, 0.3587], ["O", 0.0573, 0.3608, 0.2427], ["Y", 0.6852, 0.9991, 0.5227], ["Zr", 0.8034, 0.4086, 0.3255], ["Y", 0.9563, 0.618, 0.4546], ["O", 0.6526, 0.205, 0.3097], ["Zr", 0.4171, 0.3016, 0.5978], ["O", 0.922, 0.2979, 0.3455], ["Y", 0.539, 0.4907, 0.7377], ["O", 0.154, 0.0826, 0.4215], ["O", 0.0097, 0.836, 0.471], ["O", 0.4907, 0.9136, 0.782], ["Zr", 0.9944, 0.8794, 0.8298], ["O", 0.2235, 0.9248, 0.3612], ["O", 0.282, 0.021, 0.7675], ["Y", 0.6412, 0.8688, 0.8335], ["O", 0.2227, 0.2882, 0.5744], ["O", 0.7543, 0.1164, 0.8377], ["O", 0.326, 0.3132, 0.6861], ["O", 0.8062, 0.1142, 0.6029], ["Zr", 0.1632, 0.4663, 0.5488], ["O", 0.0431, 0.41, 0.624], ["O", 0.3813, 0.3442, 0.8121], ["O", 0.7745, 0.7375, 0.5992], ["O", 0.0064, 0.9843, 0.63], ["O", 0.7383, 0.9525, 0.7448], ["O", 0.7303, 0.5364, 0.4872], ["O", 0.2151, 0.7698, 0.4453], ["O", 0.7582, 0.753, 0.413], ["Zr", 0.2653, 0.9782, 0.4557], ["Y", 0.8728, 0.5237, 0.7536], ["O", 0.0444, 0.86, 0.2748], ["O", 0.3663, 0.5497, 0.7446], ["O", 0.5485, 0.9411, 0.3616], ["Zr", 0.2115, 0.4145, 0.6893], ["Zr", 0.1294, 0.7378, 0.3089], ["Y", 0.935, 0.1619, 0.7656], ["O", 0.3317, 0.5454, 0.6202], ["Zr", 0.3398, 0.1529, 0.8353], ["O", 0.4507, 0.9381, 0.5049], ["O", 0.5747, 0.7605, 0.5115], ["O", 0.0899, 0.5954, 0.719], ["O", 0.0325, 0.4826, 0.4869], ["O", 0.9352, 0.9738, 0.3459], ["Zr", 0.2906, 0.4725, 0.8265], ["O", 0.3617, 0.1521, 0.2929], ["O", 0.3504, 0.8483, 0.2838], ["O", 0.1997, 0.2494, 0.3132], ["O", 0.3897, 0.2167, 0.5108], ["O", 0.854, 0.5081, 0.6538], ["O", 0.8238, 0.8662, 0.8608], ["O", 0.5226, 0.6299, 0.842], ["Zr", 0.15, 0.404, 0.327], ["O", 0.6502, 0.8058, 0.2977], ["Y", 0.1891, 0.0763, 0.692], ["Y", 0.7696, 0.2726, 0.6418], ["O", 0.1223, 0.3636, 0.7746], ["O", 0.1272, 0.3434, 0.41], ["O", 0.1544, 0.0313, 0.8735], ["O", 0.9162, 0.9818, 0.5271], ["Zr", 0.6209, 0.1631, 0.7743], ["Zr", 0.5788, 0.6067, 0.4577], ["O", 0.8622, 0.1092, 0.2449], ["O", 0.1108, 0.8283, 0.6432], ["Y", 0.8222, 0.8287, 0.6936], ["O", 0.2085, 0.9528, 0.5407], ["Zr", 0.4474, 0.7369, 0.3225], ["Zr", 0.452, 0.0457, 0.3303], ["Zr", 0.9232, 0.2942, 0.4422], ["O", 0.0288, 0.7208, 0.8105], ["Zr", 0.0735, 0.6316, 0.6346], ["Y", 0.8111, 0.7403, 0.3167], ["O", 0.3624, 0.1172, 0.6328], ["O", 0.8028, 0.3958, 0.4126], ["O", 0.5922, 0.727, 0.6836], ["O", 0.3245, 0.5297, 0.4937], ["Zr", 0.5351, 0.6665, 0.5987], ["Zr", 0.1487, 0.0464, 0.3226], ["O", 0.8232, 0.0638, 0.431], ["O", 0.0025, 0.9827, 0.7566], ["O", 0.4645, 0.4193, 0.4141], ["O", 0.2029, 0.6105, 0.3391], ["Zr", 0.3635, 0.735, 0.4746], ["O", 0.5717, 0.4868, 0.6427], ["Zr", 0.5437, 0.8864, 0.6954], ["O", 0.1811, 0.3485, 0.8911], ["O", 0.2249, 0.6816, 0.5641], ["Y", 0.3544, 0.9239, 0.5979], ["O", 0.9675, 0.5377, 0.2647], ["Zr", 0.9265, 0.9497, 0.4367], ["O", 0.5303, 0.5105, 0.5421], ["Zr", 0.0046, 0.8553, 0.5637], ["O", 0.3737, 0.5268, 0.2998], ["O", 0.4505, 0.1168, 0.4129], ["O", 0.0489, 0.2031, 0.6815], ["O", 0.7441, 0.2108, 0.496], ["O", 0.336, 0.8099, 0.6824], ["O", 0.5119, 0.1501, 0.8493], ["O", 0.5435, 0.8718, 0.6048], ["Y", 0.2459, 0.7867, 0.7702], ["Zr", 0.9998, 0.1499, 0.5916], ["Y", 0.2593, 0.2968, 0.4684], ["O", 0.8282, 0.2824, 0.7404], ["O", 0.0307, 0.26, 0.5134], ["O", 0.6339, 0.3496, 0.759], ["Y", 0.7644, 0.0458, 0.3341], ["O", 0.4595, 0.6903, 0.4075], ["Y", 0.604, 0.2894, 0.4741], ["O", 0.5906, 0.0935, 0.6878], ["O", 0.6789, 0.4968, 0.3085], ["O", 0.7739, 0.6533, 0.7479], ["Y", 0.4436, 0.378, 0.3177], ["O", 0.9516, 0.647, 0.5593], ["H", 0.8171, 0.0692, 0.2082], ["H", 0.9998, 0.4825, 0.2425], ["H", 0.9399, 0.2116, 0.2391], ["H", 0.1229, 0.3776, 0.2117], ["H", 0.7593, 0.1597, 0.8748], ["H", 0.5707, 0.6035, 0.87], ["H", 0.1266, 0.2645, 0.9134], ["H", 0.2122, 0.6452, 0.8778]]}, "structure_after_r2scan": {"lattice_angstrom": [[11.0, 0.0, 0.0], [-5.5, 9.526, 0.0], [0.0, 0.0, 22.965]], "sites_fractional": [["Mo", 0.2411, 0.6485, 0.0574], ["S", 0.9075, 0.3145, 0.9879], ["S", 0.9053, 0.3137, 0.1237], ["Mo", 0.4082, 0.9808, 0.0579], ["S", 0.0744, 0.6489, 0.9892], ["S", 0.0734, 0.6465, 0.1254], ["Mo", 0.2401, 0.1463, 0.0575], ["S", 0.9094, 0.8139, 0.9892], ["S", 0.9064, 0.8139, 0.1257], ["Mo", 0.4071, 0.4803, 0.0564], ["S", 0.0732, 0.1462, 0.9902], ["S", 0.0731, 0.1474, 0.1252], ["Mo", 0.5723, 0.8122, 0.0563], ["S", 0.2409, 0.4831, 0.989], ["S", 0.2418, 0.4809, 0.1244], ["Mo", 0.5734, 0.3135, 0.0566], ["S", 0.2418, 0.98, 0.9902], ["S", 0.2414, 0.981, 0.1263], ["Mo", 0.7413, 0.6473, 0.057], ["S", 0.4051, 0.3119, 0.9882], ["S", 0.4075, 0.3143, 0.1248], ["Mo", 0.907, 0.9796, 0.0568], ["S", 0.575, 0.6462, 0.989], ["S", 0.5733, 0.6465, 0.1248], ["Mo", 0.7396, 0.1477, 0.0559], ["S", 0.4066, 0.8144, 0.9886], ["S", 0.408, 0.8137, 0.1255], ["Mo", 0.9068, 0.4807, 0.0565], ["S", 0.5725, 0.1467, 0.9887], ["S", 0.5752, 0.1486, 0.1253], ["Mo", 0.0743, 0.8143, 0.0582], ["S", 0.7401, 0.4805, 0.9885], ["S", 0.7403, 0.4801, 0.1249], ["Mo", 0.0736, 0.3144, 0.0566], ["S", 0.7395, 0.9794, 0.9881], ["S", 0.7385, 0.9793, 0.1231], ["O", 0.6165, 0.3259, 0.5798], ["Zr", 0.7176, 0.5428, 0.5819], ["O", 0.2271, 0.6471, 0.8454], ["O", 0.9363, 0.6591, 0.3604], ["O", 0.0552, 0.3793, 0.241], ["Y", 0.6679, 0.0061, 0.5241], ["Zr", 0.792, 0.417, 0.3268], ["Y", 0.9409, 0.6251, 0.4566], ["O", 0.6401, 0.2125, 0.3109], ["Zr", 0.4014, 0.3054, 0.5994], ["O", 0.9108, 0.307, 0.346], ["Y", 0.5218, 0.4948, 0.7381], ["O", 0.14, 0.0913, 0.4232], ["O", 0.9948, 0.8435, 0.4727], ["O", 0.4736, 0.918, 0.7855], ["Zr", 0.9834, 0.8927, 0.8331], ["O", 0.2108, 0.932, 0.3635], ["O", 0.2646, 0.0298, 0.7699], ["Y", 0.6289, 0.8805, 0.8361], ["O", 0.2062, 0.2944, 0.5786], ["O", 0.741, 0.1244, 0.8407], ["O", 0.3098, 0.3151, 0.69], ["O", 0.7902, 0.1247, 0.6029], ["Zr", 0.1463, 0.4756, 0.5516], ["O", 0.0286, 0.4205, 0.6275], ["O", 0.3752, 0.3645, 0.8178], ["O", 0.7563, 0.7432, 0.6016], ["O", 0.9848, 0.9884, 0.6324], ["O", 0.7227, 0.9609, 0.7472], ["O", 0.7155, 0.5436, 0.4889], ["O", 0.1997, 0.7752, 0.4472], ["O", 0.743, 0.7598, 0.4147], ["Zr", 0.2514, 0.9842, 0.4582], ["Y", 0.8545, 0.5298, 0.7575], ["O", 0.0325, 0.8683, 0.2769], ["O", 0.3505, 0.5526, 0.7475], ["O", 0.5371, 0.9491, 0.3635], ["Zr", 0.1973, 0.4175, 0.6895], ["Zr", 0.1168, 0.7464, 0.3112], ["Y", 0.922, 0.1721, 0.7673], ["O", 0.3175, 0.5534, 0.6226], ["Zr", 0.3287, 0.1685, 0.8355], ["O", 0.4324, 0.9439, 0.5067], ["O", 0.559, 0.7674, 0.5131], ["O", 0.0674, 0.61, 0.7226], ["O", 0.0164, 0.4892, 0.4888], ["O", 0.9211, 0.9797, 0.3478], ["Zr", 0.2671, 0.4792, 0.8278], ["O", 0.3487, 0.1599, 0.2959], ["O", 0.3386, 0.8576, 0.2853], ["O", 0.185, 0.2565, 0.3134], ["O", 0.3739, 0.2238, 0.5129], ["O", 0.8336, 0.5138, 0.6567], ["O", 0.8085, 0.8696, 0.8634], ["O", 0.4843, 0.6504, 0.8555], ["Zr", 0.1388, 0.4126, 0.3288], ["O", 0.6378, 0.8147, 0.2985], ["Y", 0.1713, 0.078, 0.6925], ["Y", 0.7524, 0.2794, 0.6449], ["O", 0.1033, 0.3771, 0.7723], ["O", 0.1151, 0.3527, 0.4112], ["O", 0.1438, 0.051, 0.8763], ["O", 0.9005, 0.9893, 0.5285], ["Zr", 0.605, 0.1688, 0.7768], ["Zr", 0.5652, 0.6137, 0.4599], ["O", 0.8604, 0.1247, 0.2456], ["O", 0.0953, 0.8376, 0.6452], ["Y", 0.8051, 0.8353, 0.6964], ["O", 0.192, 0.96, 0.5429], ["Zr", 0.4348, 0.7456, 0.3243], ["Zr", 0.4396, 0.0537, 0.3328], ["Zr", 0.9088, 0.3016, 0.4436], ["O", 0.012, 0.7318, 0.8157], ["Zr", 0.0517, 0.6373, 0.6374], ["Y", 0.7982, 0.7472, 0.3188], ["O", 0.3474, 0.1218, 0.6344], ["O", 0.7897, 0.4039, 0.4137], ["O", 0.5752, 0.7322, 0.6862], ["O", 0.3075, 0.5371, 0.4965], ["Zr", 0.5202, 0.6738, 0.6004], ["Zr", 0.1357, 0.0551, 0.3256], ["O", 0.8111, 0.0735, 0.4313], ["O", 0.9863, 0.9903, 0.7591], ["O", 0.4496, 0.4263, 0.4169], ["O", 0.1919, 0.6197, 0.3399], ["Zr", 0.3489, 0.7407, 0.4758], ["O", 0.5533, 0.4911, 0.6439], ["Zr", 0.5257, 0.8901, 0.6983], ["O", 0.1386, 0.3202, 0.8822], ["O", 0.2053, 0.6877, 0.5676], ["Y", 0.3359, 0.9259, 0.5998], ["O", 0.9551, 0.5467, 0.2653], ["Zr", 0.9117, 0.9569, 0.438], ["O", 0.5145, 0.5169, 0.5435], ["Zr", 0.9876, 0.8622, 0.5653], ["O", 0.3621, 0.5342, 0.3023], ["O", 0.4366, 0.1245, 0.4151], ["O", 0.0305, 0.208, 0.6828], ["O", 0.728, 0.2165, 0.4958], ["O", 0.3192, 0.8171, 0.6856], ["O", 0.4946, 0.1572, 0.8522], ["O", 0.5273, 0.8778, 0.6075], ["Y", 0.2281, 0.7959, 0.7729], ["Zr", 0.9823, 0.1558, 0.5928], ["Y", 0.2435, 0.3046, 0.4713], ["O", 0.8115, 0.2916, 0.7437], ["O", 0.0179, 0.269, 0.5149], ["O", 0.6099, 0.3498, 0.7604], ["Y", 0.7531, 0.0548, 0.3345], ["O", 0.4452, 0.6968, 0.4092], ["Y", 0.5892, 0.2975, 0.4755], ["O", 0.5764, 0.0991, 0.6911], ["O", 0.6662, 0.5044, 0.3104], ["O", 0.7542, 0.657, 0.7499], ["Y", 0.4319, 0.3854, 0.3207], ["O", 0.935, 0.6541, 0.5616], ["H", 0.8291, 0.0765, 0.2087], ["H", 0.9917, 0.4922, 0.245], ["H", 0.9384, 0.228, 0.2386], ["H", 0.1283, 0.4008, 0.2129], ["H", 0.7555, 0.1742, 0.8769], ["H", 0.5328, 0.6128, 0.8776], ["H", 0.1111, 0.225, 0.8928], ["H", 0.1593, 0.637, 0.8744]]}, "definitions": "The barrier for holes is the channel's valence edge less the insulator's, and that for electrons is the insulator's conduction edge less the channel's. By our own rule, the glass's valence edge passes over one filled level for every 20 anions, which in oxides usually puts it 0.2 to 0.7 eV under the highest, and with nitrogen can put it further. Its conduction edge passes over up to as many empty levels that are spread over fewer than ten atoms.", "run_times": ["r²SCAN and HSE06 on the channel in our DFT code, 2 runs (3 to 12 atoms): 8 to 30 s each on 16 vCPUs (AMD EPYC, Intel Xeon).", "melt, quench and vibrations of the glass with PET-MAD, 6 runs (98 atoms): 1,517 to 1,562 s each on 4 vCPUs (AMD EPYC).", "r²SCAN relaxation of the glass in our DFT code, 6 runs (98 atoms): 111 to 409 s each on 16 vCPUs (AMD EPYC).", "levels of the glass in our DFT code, once with HSE06 and twice with dielectric-dependent PBE0, 6 runs (98 atoms): 197 to 481 s each on 16 vCPUs (AMD EPYC, Intel Xeon).", "melt and quench of the film with PET-MAD, 16 runs (124 atoms): 1,610 to 2,078 s each on 4 vCPUs (AMD EPYC).", "relaxation of the sheet on the film with PET-MAD and D3, 16 runs (160 atoms): 314 to 682 s each on 4 vCPUs (AMD EPYC, Intel Xeon).", "r²SCAN+rVV10 relaxation of the stack in our DFT code, 16 runs (160 atoms): 63 to 151 s each on 16 vCPUs (AMD EPYC, Intel Xeon)."]}